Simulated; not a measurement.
{"material": "amorphous SiO₂/largely crystalline HfO₂ with an oxide layer of 75% Sc and 25% Gd", "family": "dipole layers between amorphous silica and largely crystalline hafnia", "design": {"dopant": "Sc", "codopant": "Gd", "share": 25}, "added_cations_1e14_per_cm2": {"Gd": 1.81, "Sc": 5.44}, "method": "Learned potentials made this structure. NEP89 quenched the two films, and PET-MAD relaxed them, and then, with every mass set to 25 u, melted the middle of the stack at 5000 K, held it at 3200 K for 4.5 ps, cooled it to 1400 K in 9 ps and then to 100 K, and relaxed it. r²SCAN in VASP at 420 eV (PAW, Γ point, dipole correction) then relaxed it for up to 12 steps, towards 0.12 eV/Å. Atoms tagged 0 stayed where the potentials put them, and those tagged 2 moved as one body. A threshold shift is the vacuum step of a blank, which is the same stack with a layer of HfO₂, less this stack's. The learned potential is poor for open 4f shells, so it melted Y in place of Gd, and only the DFT relaxation tells the two apart. There Gd is trivalent, with its 4f electrons held in the core, so their levels are left out of the gap. Our DFT code has no PAW file of Eu, Gd or Yb with 4f in the core, so VASP calculated these cells. The undoped ones are our DFT code's.", "check_against_measurements": "This method missed its check: for six elements, differences between mean shifts were 0.32 V off, where 0.25 was allowed and predicting no change gives 0.44. That supports a large change's direction, and not its size. The other quantities are unchecked. Measured with Gd alone, in other stacks: about −0.35 V from a cap of unknown dose, though +0.11 V without the gate's silicon overlayer (Caraveo-Frescas et al., Applied Physics Letters, 2012). Measured with Sc alone, in other stacks: −0.05 V for a whole film of its oxide, with fixed charge taken out (Adachi et al., ECS Transactions 11(4), 157, 2007).", "limits": "There is no silicon channel, gate metal or fixed charge, and the layer was put at the interface by hand. The potentials have no explicit long-range electrostatics. PET-MAD's energies favour large dipoles more than r²SCAN's do, so it probably exaggerates differences between layers. The slab's free faces can set its gap. The melt's height is fixed by an assumed volume for each oxide, which the added thickness mostly repeats.", "note": "This is one small glass. Its step scatters from glass to glass by 0.6 to 1.2 V, depending on the layer, so only the mean of many is a prediction. A state's shares are of its weight inside VASP's PAW spheres, and another division would give other shares.", "zero_of_the_shifts": "The blank only adds HfO₂ to HfO₂, which should shift nothing, yet its vacuum step lies 0.26 ± 0.05 V from that of the stack with no layer, for an unknown cause. So the zero of these shifts is unsure by about that much, and those from the blank were mostly more negative than the measured ones.", "threshold_shift_of_all_cells_V": {"mean": -0.302, "standard_error": 0.073, "cells": 128, "mean_from_the_stack_with_no_layer": -0.037}, "r2SCAN": {"vacuum_step_hafnia_less_silica_eV": -1.285, "slab_gap_eV": 3.672, "highest_filled_state_shares": {"O": 0.92, "Si": 0.0, "Hf": 0.04, "Sc": 0.02, "Gd": 0.01}, "lowest_empty_state_shares": {"O": 0.17, "Si": 0.0, "Hf": 0.58, "Sc": 0.24, "Gd": 0.0}, "threshold_shift_V": 0.517, "largest_force_left_eV_per_angstrom": 0.21, "dopants": {"Gd": {"effective_coordination_number": 5.2, "oxygen_bond_angstrom": 2.266, "share_of_its_oxygens_on_Si": 0.56, "share_of_its_oxygens_on_Hf": 0.56}, "Sc": {"effective_coordination_number": 5.14, "oxygen_bond_angstrom": 2.12, "share_of_its_oxygens_on_Si": 0.24, "share_of_its_oxygens_on_Hf": 0.86}}, "Si_O_Si_bridges": 42, "oxygens_on_one_Si": 12, "O_O_bonds": 0}, "structure_from_the_learned_potentials": {"cell_angstrom": [10.5, 10.5, 29.0], "elements": "O Si Si O O Si Si O O Si O O O O O O Si Si O O O O O Si O O O O O Si O O Si Si Si O O O O O Si O Si O O Si O Si O O O O O O Si Si Si O Si O Si O O O O O Si Si Si O O O O O Hf O O O O O Hf O Hf O Hf O O O O Hf O O O O O Hf O Hf Hf O Hf O O Hf Hf O O O O Hf O O Hf O O Hf Hf O Hf Hf O Hf Hf O O O Hf O O O O Hf O Hf O O Hf Hf O O O O O O O O O O O O Sc O Sc O O Gd O Sc O Sc Sc O Sc Gd", "tags": "10001001011011011111001100001111101001110010110010011001110010110010011122221221212122121122222112222121121211221221121211111121211221122211111111111111111111111111", "positions_angstrom": [[1.343, 2.572, 10.899], [0.858, 0.258, 6.692], [0.683, 7.931, 6.344], [0.767, 7.976, 7.974], [9.051, 1.122, 14.515], [5.648, 7.048, 6.598], [1.409, 3.101, 6.757], [5.144, 6.031, 13.087], [6.904, 7.275, 5.546], [3.899, 2.303, 13.512], [1.16, 8.722, 12.341], [8.52, 2.298, 8.219], [4.927, 2.414, 12.192], [4.378, 0.288, 10.761], [2.857, 6.079, 8.064], [0.859, 1.074, 13.093], [1.49, 6.712, 15.429], [4.803, 1.884, 10.654], [8.537, 5.131, 11.797], [10.342, 9.56, 10.186], [10.346, 3.455, 6.499], [1.143, 9.414, 5.81], [4.776, 3.02, 14.701], [10.219, 8.86, 11.694], [4.306, 6.373, 5.942], [8.108, 4.556, 6.998], [7.948, 8.412, 7.631], [8.141, 2.042, 5.746], [9.38, 9.887, 12.698], [7.606, 2.587, 9.553], [7.604, 3.062, 13.166], [2.091, 8.019, 9.855], [5.189, 6.811, 11.686], [8.178, 8.204, 6.01], [5.626, 9.743, 11.051], [1.36, 10.481, 8.215], [1.685, 6.778, 5.816], [3.749, 2.833, 9.875], [6.347, 9.351, 9.647], [5.82, 10.307, 17.628], [8.206, 0.493, 6.3], [6.148, 6.028, 7.747], [8.765, 3.592, 12.167], [6.993, 0.261, 7.395], [2.4, 7.832, 14.694], [10.238, 0.187, 13.877], [1.627, 2.932, 8.344], [8.802, 3.104, 6.823], [9.274, 7.564, 11.369], [5.395, 8.51, 7.328], [6.852, 3.969, 9.249], [8.622, 2.656, 10.815], [4.112, 6.416, 10.517], [9.749, 0.4, 6.814], [2.838, 5.842, 6.47], [2.197, 3.41, 9.8], [8.245, 6.422, 10.875], [6.696, 6.841, 11.082], [6.639, 9.308, 8.063], [1.596, 1.596, 6.124], [1.113, 2.571, 12.508], [2.412, 4.269, 6.184], [4.855, 8.478, 11.823], [6.285, 1.717, 9.957], [9.667, 7.594, 5.82], [8.064, 9.692, 5.305], [2.714, 6.483, 9.647], [0.899, 9.18, 9.065], [7.376, 5.182, 8.315], [8.385, 6.04, 9.284], [10.26, 3.429, 12.795], [2.017, 5.018, 10.118], [4.538, 6.657, 21.884], [4.208, 8.406, 23.695], [3.06, 10.157, 23.269], [7.017, 4.907, 23.648], [5.211, 4.517, 19.791], [9.461, 8.41, 23.692], [7.06, 10.16, 21.689], [2.972, 5.689, 18.652], [0.396, 1.407, 22.162], [6.782, 2.444, 17.145], [5.652, 4.906, 22.17], [5.436, 1.348, 20.098], [3.062, 3.156, 23.266], [1.765, 4.912, 23.645], [0.312, 8.323, 20.077], [7.066, 6.651, 21.687], [1.981, 3.175, 18.786], [8.496, 6.822, 19.741], [4.536, 3.157, 21.876], [4.534, 10.16, 21.884], [9.787, 6.66, 21.879], [1.763, 1.407, 23.635], [9.46, 4.912, 23.695], [9.872, 10.168, 19.508], [6.874, 6.217, 18.857], [8.316, 6.657, 23.272], [5.651, 1.409, 22.173], [9.458, 1.403, 23.69], [8.314, 3.158, 23.277], [5.318, 8.661, 20.083], [1.81, 3.161, 21.682], [6.613, 10.279, 19.441], [1.709, 1.277, 17.658], [7.066, 3.158, 21.69], [0.217, 1.395, 20.041], [9.786, 3.161, 21.887], [4.952, 8.876, 15.015], [7.287, 1.119, 13.516], [9.78, 10.157, 21.874], [7.019, 8.407, 23.641], [2.793, 4.292, 17.027], [1.81, 10.154, 21.682], [1.815, 6.657, 21.682], [10.371, 3.619, 18.769], [8.984, 5.783, 16.525], [4.205, 1.412, 23.694], [6.33, 4.255, 17.867], [3.062, 6.656, 23.27], [4.44, 2.92, 17.877], [3.839, 2.825, 19.746], [1.269, 6.762, 18.881], [8.15, 8.761, 19.702], [2.917, 8.186, 18.998], [0.612, 4.958, 17.455], [0.401, 4.911, 22.168], [2.945, 0.954, 19.367], [1.767, 8.409, 23.639], [6.476, 0.629, 15.185], [8.566, 4.411, 18.199], [8.314, 10.156, 23.271], [7.016, 1.411, 23.65], [6.515, 8.885, 16.216], [8.036, 7.486, 15.997], [4.207, 4.903, 23.689], [0.4, 8.411, 22.164], [5.648, 8.408, 22.17], [0.1, 5.288, 20.025], [1.441, 7.493, 16.93], [4.838, 5.051, 16.666], [9.624, 7.063, 18.072], [5.28, 7.748, 17.396], [10.384, 6.57, 15.198], [0.45, 10.034, 17.854], [3.685, 0.757, 13.835], [7.289, 4.871, 15.902], [2.507, 3.094, 13.16], [2.261, 2.566, 16.254], [8.377, 9.87, 16.672], [5.571, 4.931, 14.784], [6.635, 10.382, 12.117], [8.412, 1.337, 16.817], [2.364, 5.378, 15.414], [0.355, 9.761, 15.011], [3.41, 8.634, 16.631], [10.214, 2.143, 17.376], [3.333, 9.728, 20.11], [3.234, 0.244, 16.809], [4.759, 6.814, 19.057], [9.936, 8.698, 16.418], [8.265, 0.777, 18.949], [4.968, 1.41, 16.411], [3.088, 9.254, 13.253]]}, "structure_after_r2SCAN": {"cell_angstrom": [10.5, 10.5, 29.0], "elements": "O Si Si O O Si Si O O Si O O O O O O Si Si O O O O O Si O O O O O Si O O Si Si Si O O O O O Si O Si O O Si O Si O O O O O O Si Si Si O Si O Si O O O O O Si Si Si O O O O O Hf O O O O O Hf O Hf O Hf O O O O Hf O O O O O Hf O Hf Hf O Hf O O Hf Hf O O O O Hf O O Hf O O Hf Hf O Hf Hf O Hf Hf O O O Hf O O O O Hf O Hf O O Hf Hf O O O O O O O O O O O O Sc O Sc O O Gd O Sc O Sc Sc O Sc Gd", "tags": "10001001011011011111001100001111101001110010110010011001110010110010011122221221212122121122222112222121121211221221121211111121211221122211111111111111111111111111", "positions_angstrom": [[1.166, 2.587, 10.817], [0.858, 0.258, 6.692], [0.683, 7.931, 6.344], [0.767, 7.976, 7.974], [8.777, 1.188, 14.339], [5.648, 7.048, 6.598], [1.409, 3.101, 6.757], [4.948, 6.123, 13.006], [6.904, 7.275, 5.546], [3.753, 2.371, 13.432], [1.002, 8.817, 12.22], [8.52, 2.298, 8.219], [4.926, 2.336, 12.204], [4.277, 0.312, 10.674], [2.857, 6.079, 8.064], [0.694, 1.144, 13.054], [1.124, 6.706, 15.174], [4.742, 1.897, 10.621], [8.498, 5.186, 11.713], [10.228, 9.574, 10.059], [10.346, 3.455, 6.499], [1.143, 9.414, 5.81], [4.507, 3.166, 14.63], [10.062, 8.943, 11.584], [4.306, 6.373, 5.942], [8.108, 4.556, 6.998], [7.948, 8.412, 7.631], [8.141, 2.042, 5.746], [9.217, 10.004, 12.51], [7.574, 2.571, 9.539], [7.473, 3.232, 13.126], [2.059, 8.05, 9.858], [5.086, 6.849, 11.596], [8.178, 8.204, 6.01], [5.523, 9.762, 10.982], [1.36, 10.481, 8.215], [1.685, 6.778, 5.816], [3.666, 2.896, 9.958], [6.315, 9.369, 9.629], [5.421, 10.293, 17.33], [8.206, 0.493, 6.3], [6.148, 6.028, 7.747], [8.666, 3.664, 12.138], [6.993, 0.261, 7.395], [2.073, 7.83, 14.49], [9.997, 0.268, 13.745], [1.627, 2.932, 8.344], [8.802, 3.104, 6.823], [9.12, 7.647, 11.323], [5.395, 8.51, 7.328], [6.852, 3.969, 9.249], [8.529, 2.627, 10.848], [4.042, 6.401, 10.443], [9.749, 0.4, 6.814], [2.838, 5.842, 6.47], [2.105, 3.44, 9.807], [8.157, 6.472, 10.823], [6.593, 6.834, 11.008], [6.639, 9.308, 8.063], [1.596, 1.596, 6.124], [0.969, 2.613, 12.429], [2.412, 4.269, 6.184], [4.74, 8.5, 11.703], [6.212, 1.737, 9.908], [9.667, 7.594, 5.82], [8.064, 9.692, 5.305], [2.639, 6.493, 9.624], [0.899, 9.18, 9.065], [7.376, 5.182, 8.315], [8.368, 6.075, 9.248], [10.163, 3.513, 12.756], [1.906, 5.049, 10.095], [4.061, 6.677, 21.555], [3.731, 8.427, 23.366], [2.582, 10.177, 22.94], [6.54, 4.927, 23.32], [4.776, 4.569, 19.56], [8.984, 8.43, 23.364], [6.582, 10.181, 21.361], [2.488, 5.596, 18.472], [-0.081, 1.427, 21.834], [6.342, 2.442, 17.002], [5.175, 4.926, 21.842], [4.961, 1.348, 19.788], [2.585, 3.177, 22.938], [1.288, 4.933, 23.316], [-0.182, 8.308, 19.779], [6.588, 6.671, 21.359], [1.512, 3.14, 18.484], [8.09, 6.86, 19.483], [4.059, 3.177, 21.547], [4.057, 10.18, 21.556], [9.31, 6.681, 21.551], [1.286, 1.427, 23.306], [8.983, 4.933, 23.367], [9.408, 10.178, 19.212], [6.504, 6.197, 18.605], [7.838, 6.678, 22.944], [5.174, 1.43, 21.845], [8.981, 1.423, 23.362], [7.837, 3.178, 22.949], [4.871, 8.673, 19.772], [1.333, 3.181, 21.354], [6.159, 10.283, 19.151], [1.265, 1.272, 17.36], [6.589, 3.178, 21.362], [-0.272, 1.435, 19.735], [9.309, 3.181, 21.558], [4.623, 8.905, 14.776], [7.018, 1.297, 13.352], [9.303, 10.178, 21.545], [6.542, 8.427, 23.312], [2.343, 4.278, 16.789], [1.333, 10.174, 21.353], [1.338, 6.677, 21.354], [9.93, 3.544, 18.527], [8.628, 5.738, 16.307], [3.728, 1.432, 23.366], [5.959, 4.255, 17.688], [2.585, 6.676, 22.942], [3.979, 2.938, 17.622], [3.361, 2.83, 19.452], [0.832, 6.721, 18.639], [7.698, 8.776, 19.394], [2.487, 8.109, 18.753], [0.162, 4.914, 17.185], [-0.076, 4.932, 21.839], [2.471, 0.98, 19.103], [1.29, 8.429, 23.311], [6.218, 0.789, 14.993], [8.168, 4.368, 17.951], [7.837, 10.177, 22.942], [6.539, 1.432, 23.321], [6.166, 8.826, 15.989], [7.654, 7.425, 15.732], [3.73, 4.923, 23.361], [-0.077, 8.431, 21.836], [5.171, 8.429, 21.842], [-0.343, 5.264, 19.741], [1.058, 7.435, 16.7], [4.404, 5.16, 16.633], [9.212, 7.032, 17.807], [4.943, 7.742, 17.145], [10.009, 6.578, 14.961], [0.052, 10.014, 17.626], [3.521, 0.856, 13.866], [6.856, 4.879, 15.784], [2.414, 3.146, 12.948], [1.844, 2.565, 15.974], [7.987, 9.816, 16.439], [5.158, 5.108, 14.753], [6.496, 10.407, 12.065], [7.947, 1.32, 16.56], [2.0, 5.367, 15.16], [0.052, 9.804, 14.881], [3.023, 8.631, 16.446], [9.785, 2.119, 17.107], [2.877, 9.725, 19.79], [2.822, 0.239, 16.604], [4.332, 6.708, 18.767], [9.552, 8.64, 16.172], [7.813, 0.771, 18.671], [4.559, 1.418, 16.167], [2.949, 9.306, 13.133]]}, "run_times": ["melt and quench of 2 cells with the learned potential PET-MAD, 64 runs (164 atoms): 2,049 to 6,253 s each on 4 vCPUs (AMD EPYC, Intel Xeon).", "r²SCAN relaxation in VASP, 128 runs (164 atoms): 1,185 to 4,456 s each on 16 vCPUs (AMD EPYC, Intel Xeon).", "HSE06 single point in VASP, 4 runs (164 atoms): 1,251 to 1,996 s each on 16 vCPUs (AMD EPYC, Intel Xeon)."]}